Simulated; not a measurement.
{"formula": "C22H12Br4FeO2S16", "space_group": "P1", "property": "Bader charges", "method": {"name": "r²SCAN+rVV10, with Bader's analysis of the density", "program": "our DFT code", "known_error": "In our tests on over 100 crystals, our DFT code's and VASP's mean charges of an element differed by 0.01 e in the median, and by about 0.3 e at most, in perchlorates, where our DFT code's match a calculation with all the electrons."}, "notes": ["Sites are numbered by element in the order of the structure's list, and are given only where an element's atoms differ by 0.05 e or more.", "A Bader charge is not an oxidation state: in a salt it's usually smaller, and in an alloy it also counts how the atoms share the space.", "Our own script averages the atoms' charges, and gives any maximum of the density on a bond between two like atoms of a non-metal or metalloid to those atoms.", "Electrons between the atoms, as in an electride, count as an atom's unless the density has a maximum there.", "The remaining notes are on the crystal's structure and ground state.", "Without a U, r²SCAN+rVV10 can turn an insulating salt or complex with moments into a metal.", "r²SCAN+rVV10 can give a metal moments that are too large, or that the real one lacks, and can choose the wrong order."], "caution": "The crystal's structure or ground state is in some doubt; see the notes after the results.", "values": {"mean_charges_e": {"Fe": 1.34, "H": 0.11, "C": -0.13, "O": -1.18, "S": 0.3, "Br": -0.55}, "charges_of_unlike_sites_e": {"H1": 0.15, "H2": 0.15, "H3": 0.09, "H4": 0.09, "H5": 0.07, "H6": 0.08, "H7": 0.07, "H8": 0.07, "H9": 0.16, "H10": 0.15, "H11": 0.11, "H12": 0.11, "C1": 0.95, "C2": 0.94, "C3": -0.31, "C4": -0.31, "C5": -0.14, "C6": -0.13, "C7": -0.32, "C8": -0.3, "C9": -0.31, "C10": -0.33, "C11": -0.37, "C12": -0.38, "C13": -0.21, "C14": -0.21, "C15": -0.08, "C16": -0.08, "C17": -0.31, "C18": -0.3, "C19": -0.22, "C20": -0.21, "C21": -0.09, "C22": -0.09, "S1": 0.31, "S2": 0.31, "S3": 0.43, "S4": 0.45, "S5": 0.19, "S6": 0.19, "S7": 0.28, "S8": 0.29, "S9": 0.33, "S10": 0.33, "S11": 0.41, "S12": 0.41, "S13": 0.18, "S14": 0.2, "S15": 0.22, "S16": 0.22}, "mean_basin_volumes_Å3": {"Fe": 12.4, "H": 6.0, "C": 9.7, "O": 17.3, "S": 24.3, "Br": 40.3}}, "structure": {"cell": {"a": 6.696, "b": 7.075, "c": 19.273, "alpha": 82.24, "beta": 87.49, "gamma": 79.89}, "sites": [["Fe", "1a", 0.0093, 0.0007, -0.002], ["H", "1a", 0.2532, 0.0565, 0.1531], ["H", "1a", 0.3079, 0.1428, 0.8473], ["H", "1a", 0.3237, 0.5582, 0.0674], ["H", "1a", 0.3467, 0.6032, 0.9337], ["H", "1a", 0.4002, 0.3406, 0.1241], ["H", "1a", 0.4168, 0.4309, 0.8744], ["H", "1a", 0.5249, 0.7321, 0.1366], ["H", "1a", 0.5541, 0.8265, 0.8628], ["H", "1a", 0.6277, 0.9678, 0.1938], ["H", "1a", 0.6717, 0.0872, 0.7918], ["H", "1a", 0.6794, 0.5377, 0.1009], ["H", "1a", 0.7032, 0.6024, 0.8948], ["C", "1a", 0.0058, 0.0232, 0.4289], ["C", "1a", 0.0135, 0.4305, 0.586], ["C", "1a", 0.1931, 0.454, 0.462], ["C", "1a", 0.2067, 0.8984, 0.5448], ["C", "1a", 0.2257, 0.3639, 0.5959], ["C", "1a", 0.2165, 0.9752, 0.41], ["C", "1a", 0.243, 0.4776, 0.3921], ["C", "1a", 0.2468, 0.5279, 0.2566], ["C", "1a", 0.2714, 0.7359, 0.7463], ["C", "1a", 0.2628, 0.8324, 0.6123], ["C", "1a", 0.2783, 0.9903, 0.3401], ["C", "1a", 0.2991, 0.2918, 0.6624], ["C", "1a", 0.3013, 0.03, 0.207], ["C", "1a", 0.3455, 0.176, 0.7923], ["C", "1a", 0.3707, 0.4979, 0.1206], ["C", "1a", 0.392, 0.5846, 0.8796], ["C", "1a", 0.4448, 0.4834, 0.275], ["C", "1a", 0.4682, 0.7007, 0.7239], ["C", "1a", 0.4944, 0.9816, 0.2279], ["C", "1a", 0.5333, 0.1447, 0.7637], ["C", "1a", 0.5564, 0.5753, 0.1383], ["C", "1a", 0.5808, 0.6716, 0.8596], ["O", "1a", 0.8686, 0.0845, 0.3879], ["O", "1a", 0.8856, 0.4401, 0.6331], ["S", "1a", 0.0671, 0.54, 0.3257], ["S", "1a", 0.0897, 0.8241, 0.6819], ["S", "1a", 0.1131, 0.0517, 0.2708], ["S", "1a", 0.1476, 0.2768, 0.7373], ["S", "1a", 0.1463, 0.5753, 0.173], ["S", "1a", 0.1701, 0.7089, 0.831], ["S", "1a", 0.3853, 0.3763, 0.5229], ["S", "1a", 0.3882, 0.8997, 0.4771], ["S", "1a", 0.4948, 0.4411, 0.3643], ["S", "1a", 0.5133, 0.7431, 0.6334], ["S", "1a", 0.5311, 0.9454, 0.3166], ["S", "1a", 0.5532, 0.2087, 0.6749], ["S", "1a", 0.6624, 0.4643, 0.2218], ["S", "1a", 0.6847, 0.6242, 0.7741], ["S", "1a", 0.9579, 0.9855, 0.5219], ["S", "1a", 0.9479, 0.4988, 0.4952], ["Br", "1a", 0.3623, -0.0038, -0.0009], ["Br", "1a", 0.8587, 0.1347, 0.0967], ["Br", "1a", 0.873, 0.1978, 0.8975], ["Br", "1a", 0.9481, 0.6821, 0.0001]], "relaxed_in": "r²SCAN+rVV10", "starting_structure": "a measured one from the Crystallography Open Database"}, "ground_state": {"method": "r²SCAN+rVV10", "program": "our DFT code", "energy_above_hull_meV_per_atom": 229, "magnetic_order": "ferromagnetic", "kind_of_order_is_decided_in_this_method": false}, "notes_on_the_results": {"notes": ["The remaining notes are on the crystal's structure and ground state.", "The magnetic order is undecided, since the lowest states are too close to rank with confidence.", "The ground state's Fermi level lies about 0.6 eV above a gap of about 0.4 eV, with 3 electrons between them for every 57 atoms, and about 0.7 eV below a gap of about 0.4 eV, with 6 holes between them for every 57 atoms."]}, "run_times": {"this_property": ["Our DFT code, r²SCAN+rVV10 single point with Bader charges (57 atoms, 112 k-points, spin-polarised): 20 min on 16 vCPUs (Intel Xeon)."]}}